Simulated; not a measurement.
{"formula": "Y3Ir2Si4", "space_group": "C2/m", "property": "Mössbauer parameters", "of": {"nucleus": "193Ir"}, "method": {"name": "r²SCAN", "program": "dft", "known_error": "These runs use's own PAW data, which differ from the ground state's."}, "notes": ["Spin–orbit coupling is left out, which can move the gradients at and beside Ir. In our tests it moved some heavy elements' by next to nothing, and Bi's in Bi₂Se₃ by over half.", "Where the asymmetry is near 1, the signs and Vzz's axis say little."], "structure": {"cell": {"a": 10.99, "b": 3.971, "c": 8.259, "beta": 100.99}, "sites": [["Y", "2a", 0, 0, 0], ["Y", "4i", 0.3323, 0, 0.3412], ["Ir", "4i", 0.3921, 0, 0.7238], ["Si", "4i", 0.0507, 0, 0.3847], ["Si", "4i", 0.2782, 0, 0.935]], "relaxed_in": "r²SCAN", "starting_structure": "a calculated one from the Alexandria database"}, "values": {"sites": {"Ir": {"isomer_shift_mm_per_s": 1.09, "quadrupole_splitting_mm_per_s": 3.95, "Vzz_1e21_V_per_m2": 23.0, "asymmetry": 0.85, "Vzz_axis": "at 90° to its shortest bond (to Si)"}}}, "ground_state": {"method": "r²SCAN", "program": "dft", "energy_above_hull_meV_per_atom": 46, "magnetic_order": "none"}, "notes_on_the_results": {"notes": ["The parameters are for atoms at rest. Velocities are for the γ ray of 73 keV. The splitting has the sign of eQVzz, for the ground level's tabulated quadrupole moment Q of +751 mb (Stone, IAEA, INDC(NDS)-0833, 2021).", "By Löwdin's projections in the DFT code, Ir's d orbitals hold 8.19 electrons, and dxy + dx²−y² − (dxz + dyz)/2 − dz² is −0.17, with z along the axis of Vzz. These counts move charge from anions to cations, so they compare only between sites with like neighbours, and to about 0.03 electron. A positive imbalance makes Vzz more positive, but uneven p orbitals, which aren't counted, often outweigh it.", "The isomer shift is against Ir metal, from the density at the nucleus by a straight line that is fitted to the measured shifts of 7 sites. So few sites make the known error itself unsure, and five of them are complex ions, which we calculated in salts of our own choice.", "The remaining notes are on the crystal's structure and ground state.", "Another structure of this formula, one from Alexandria in space group C2/m too but with its atoms arranged differently, lies 7 meV per atom below the crystal."]}, "run_times": {"this_property": ["r²SCAN single point with electric field gradients (9 atoms, 2,420 k-points): 55 s on 16 vCPUs (Intel Xeon).", "r²SCAN single point with electric field gradients on a coarser k-mesh as a check (9 atoms, 1,296 k-points): 55 s on 4 vCPUs (Intel Xeon).", "r²SCAN single point (9 atoms, 588 k-points): 17 s on 16 vCPUs (Intel Xeon).", "Together these used 23 vCPU-minutes."]}}